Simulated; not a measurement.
{"formula": "Zr2Mn3Ge", "space_group": "C2/m", "property": "plasma frequency and Fermi velocity", "method": {"name": "r²SCAN", "program": "The DFT code and BoltzTraP2 26.3.1", "known_error": "In our tests on 28 metals, its plasma frequencies missed the measured ones by 13% in the median and were mostly too high, most of all in the magnets Fe and FeSn, at 1.7 and 2.6 times the measured."}, "notes": ["BoltzTraP2 interpolated the bands from 1550 irreducible k-points. The sums over the Fermi surface are at 300 K, without spin–orbit coupling. The plasma frequency is Drude's, unscreened. All electrons are taken to have one mean free path λ, which isn't calculated. Correlations that make electrons heavier are left out.", "These are the figures of the magnetic order that is given, and can change much with that order.", "The remaining notes are on the crystal's structure and ground state.", "r²SCAN can give a metal moments that are too large, or that the real one lacks, and can choose the wrong order.", "r²SCAN's large moments on Mn made several metals' volumes over 5% too large in our tests."], "caution": "The crystal's structure or ground state is in some doubt; see the notes after the results.", "structure": {"cell": {"a": 8.76, "b": 5.243, "c": 5.2, "beta": 124.03}, "sites": [["Zr", "4i", 0.379, 0, 0.6295], ["Mn", "2a", 0, 0, 0], ["Mn", "4e", 0.25, 0.25, 0], ["Ge", "2c", 0, 0, 0.5]], "relaxed_in": "r²SCAN", "starting_structure": "a calculated one from the Alexandria database"}, "values": {"plasma_frequency_eV": 3.22, "rms_fermi_velocity_1e5_m_per_s": 2.95, "resistivity_times_mean_free_path_1e-16_ohm_m2": 15.4, "lowest_plasma_frequency_eV": 2.86, "highest_plasma_frequency_eV": 3.66, "resistivity_times_mean_free_path_along_best_axis_1e-16_ohm_m2": 13.1, "resistivity_times_mean_free_path_along_worst_axis_1e-16_ohm_m2": 17.6, "spin_polarisation_of_current_percent": 20}, "ground_state": {"method": "r²SCAN", "program": "dft", "energy_above_hull_meV_per_atom": 98, "magnetic_order": "ferrimagnetic", "kind_of_order_is_decided_in_this_method": false}, "notes_on_the_results": {"notes": ["The plasma frequency is 3.66 eV at 19° from the normal to the ab plane, 3.09 along b and 2.86 at 19° from a, with a root mean square of 3.22.", "The resistivity times λ is 13.1 × 10⁻¹⁶ Ω m² at 20° from the normal to the ab plane, 16.3 along b and 17.6 along [10−1], with a harmonic mean of 15.4.", "The mean plasma frequency is 2.49 eV for the majority spin and 2.04 eV for the minority spin, which add in squares. In these sums the two spins have 0.30 and 0.45 states per eV and atom, with root-mean-square velocities of 3.59 and 2.43 × 10⁵ m/s. With one relaxation time, the current's spin polarisation is 20%, in favour of the majority spin.", "The remaining notes are on the crystal's structure and ground state.", "Another structure of this formula, one built by analogy with a form of Zr₂Fe₃Ge, in space group P6_3/mmc, lies 36 meV per atom below the crystal.", "The magnetic order is undecided, since most of the net moment is that of Mn spins, alone or in chains or layers, on which the other spins' couplings largely cancel, and no order was obtained that differs only in that these alternate.", "A non-collinear magnetic order, of which none was calculated, is likely to be lower.", "Against the structure on which the magnetic orders were first compared, the lowest one's relaxation strains the crystal by up to 4.2% and shifts atoms by up to 0.05 Å.", "The starting and relaxed structures are both distorted forms of one more symmetric crystal, but about different axes of it. The given structure, and any values by direction, are those of one domain of that distortion. A mixture of domains, or warmth, could average the distortion out."]}, "run_times": {"this_property": ["r²SCAN single point with band energies, 6 runs (6 atoms, 1,024 k-points, spin-polarised): from 24 s (bands at 205 k-points) to 66 s (bands at 775 k-points) on 16 vCPUs (Intel Xeon), summing to 4.4 min.", "BoltzTraP2, band interpolation and Boltzmann transport, 3 runs (6 atoms, 12 bands): from 6 s (205 irreducible k-points) to 18 s (1,550 irreducible k-points) on 4 vCPUs (AMD EPYC), summing to 30 s.", "Together these used 72 vCPU-minutes."]}}